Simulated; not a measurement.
{"property": "hyperfine couplings of a paramagnetic defect, as ESR and ENDOR would see them", "host": "monoclinic ZrO₂", "formula": "ZrO2", "defect": "Mg on a site of Zr next to N on a site of O", "symbol": "Mg_Zr–N_O", "charge": 0, "spin_S": "1/2", "lies_on": "site 2 of O's 2 kinds (3 Zr at a mean 2.09 Å in the crystal)", "method": "Every coupling is calculated by DFT, and not measured, in the plane-wave PAW program VASP 6.6.1 (a patched build), with the tensors as in Szász, Hornos, Marsman and Gali (Phys. Rev. B 88, 075202). Each is under its method's name: the screened hybrid HSE06; DD-PBE0, an unscreened hybrid with a share of 1/ε∞ = 0.206 of exact exchange (with ε∞ from r²SCAN in our DFT code); the meta-GGA r²SCAN; or the GGA PBEsol. With less exact exchange a trapped carrier tends to spread further. The cell has 144 sites, on r²SCAN's lattice from our DFT code, with the Γ point alone, a cutoff of 405 eV and the PAW files Mg_pv, N, O and Zr_sv_GW. The starting structure and the spin came from an earlier search over sites, shapes and spins, in r²SCAN and HSE06 in our DFT code. HSE06 relaxed it at that spin, aiming at forces under 0.05 eV/Å. Each method was then made self-consistent at that one structure and spin, from HSE06's orbitals. The contact term includes VASP's perturbative term for the core's polarisation at N and O, which VASP finds with a GGA's potential in every method. It leaves out the frozen core's polarisation at Mg and Zr. The calculation is scalar-relativistic, with no spin–orbit coupling, and so has no g shift and no orbital term. It has no vibrations either. Nuclear spins, moments and abundances are from EasySpin's table, after Stone (IAEA INDC(NDS)-0658 and 0650).", "lab_check": "For nuclei other than transition-metal guests' own, the method passed its check against 73 measured couplings of 45 centres: HSE06's median error in a coupling's size was 7%, with 65 within 30%. DD-PBE0's was 7%, r²SCAN's 10% and PBEsol's 19%. HSE06's median error in 16 measured quadrupole couplings' sizes was 8%, and 58 of 71 centres had the point group of their source's model. Signs weren't checked, and many of the measured values were read from abstracts or from others' tables. Another 8 measured centres have no finished calculation.", "known_error": "In tests in HSE06 on a few centres, the largest coupling of the atom with the most spin changed by up to 7% in a cell twice as large (5 centres, in SiC, AlN, Si₃N₄ and HfO₂), by up to 3% with a higher cutoff and finer grids (9 centres), and by under 1% when relaxed further (10). In the first two of those tests, weaker couplings changed by up to 11% and 6%. All of those were at the Γ point. For five more centres in smaller cells of InGaZnO₄, In₂O₃ and ZnO, three of them at a mean-value point, the higher cutoff and finer grids changed none by over 4%. In narrower gaps the spin reaches further, and the errors are larger: for Se⁺ in Si, in PBEsol, 512 sites on a mesh changed the nearest Si's coupling by about 20%, and a weaker one by over a factor of two. Each PAW file was tested on a few small radicals or free ions, against all-electron X2C in PySCF in the same functional, with the coupling's operator by our own code. Each isotope below has VASP's error in a for the worst test with s-like spin, and for the worst with pure p or d spin, whose a comes from polarisation alone, where there was such a test. Those errors are percentages of the all-electron HSE06 value, and a positive one lies on the side away from zero. With p or d spin, much of r²SCAN's and PBEsol's difference from HSE06 in a is this error in the core's treatment, so b and the atoms' spins compare the functionals more fairly. The field gradients weren't tested in that way. Quadrupole couplings of B, Zn, Ga, Ge and In may be somewhat off. Searching 61 defects again, with three times the random moves, found a lower state at 7 of their 183 stable charges (4%).", "definitions": "Couplings are for H = S·A·I, with the state's whole spin S, and include the sign of the isotope's magnetic moment. The isotropic part a is the contact term. The axial part b is half of the dipolar principal value of largest size, so an axial tensor has a + 2b along its axis and a − b across it. At g = 2, 28.0 MHz splits a line by 1 mT. Vzz is the electric field gradient's principal value of largest size, and η is |Vxx − Vyy|/|Vzz|. In the methods other than HSE06, b and Vzz are from the principal values whose axes lie nearest to HSE06's. An atom's spin is the net spin, in electrons, of all the space that is nearer to it than to any other atom, so a vacancy's is shared among its neighbours. The parts by angular momentum are those within its PAW sphere, which misses much of a diffuse orbital and can take in some of a neighbour's. Places are in Å from the defect's middle. They and the axes are in the Cartesian frame of the primitive cell below. A small v is a vacancy.", "notes": ["A small a of Zr is rough, and wasn't used in finding the point group. The couplings were calculated with VASP's fine grid doubled. "], "structure_in_HSE06": {"in_words": "One Mg lies on a 7-fold site of Zr, with 6 O at 2.01 to 2.30 Å and 1 N at 2.39 Å. One N lies 0.74 Å from a 3-fold site of O, with 1 O at 1.37 Å, 2 Zr at 2.24 to 2.26 Å and 1 Mg at 2.39 Å. Those two atoms are 2.39 Å apart. Of the host's other atoms, these have drawn apart: O–Zr from 2.16 to 3.08 Å.", "atoms_as_element_x_y_z_spin": ["Mg 0.60 0.70 0.76 0.01", "N -0.60 -0.70 -0.76 0.71", "O -0.66 -1.04 0.56 0.18", "O 1.23 1.99 2.17 0.00", "O -1.21 1.61 0.36 0.01", "O 1.65 2.04 -0.52 0.00", "Zr 1.00 -1.78 -1.89 -0.01", "Zr -2.04 0.92 -1.42 0.00", "O 2.04 -0.67 -0.34 0.02", "O 1.52 -0.64 2.38 0.00", "O -3.21 -0.69 -0.25 0.01", "O -0.74 -2.91 -2.25 0.03", "O 0.08 -0.91 -3.62 0.00", "O -2.68 -0.60 -2.86 0.01"]}, "spin_on_all_atoms_by_element": {"HSE06": {"Mg": 0.01, "N": 0.71, "O": 0.28, "Zr": 0.0}, "DD-PBE0": {"Mg": 0.01, "N": 0.7, "O": 0.29, "Zr": 0.0}, "r²SCAN": {"Mg": 0.01, "N": 0.69, "O": 0.3, "Zr": 0.0}, "PBEsol": {"Mg": 0.01, "N": 0.63, "O": 0.34, "Zr": 0.02}}, "isotopes": {"¹⁴N": {"I": "1", "γ/2π_MHz/T": 3.078, "Q_barn": 0.02044, "natural_abundance_percent": 99.632, "tests_on_radicals": {"with s-like spin": {"all_electron_a_in_HSE06_MHz": 127, "VASP's_error_percent": {"HSE06": 2, "r²SCAN": 13, "PBEsol": 5}}, "with pure p spin": {"all_electron_a_in_HSE06_MHz": 26.2, "VASP's_error_percent": {"HSE06": 6, "r²SCAN": 67, "PBEsol": 22}}, "VASP's_error_in_b_in_HSE06_percent": 3}}, "²⁵Mg": {"I": "5/2", "γ/2π_MHz/T": -2.608, "Q_barn": 0.199, "natural_abundance_percent": 10.0, "tests_on_radicals": {"with s-like spin": {"all_electron_a_in_HSE06_MHz": -177, "VASP's_error_percent": {"HSE06": 0, "r²SCAN": -6, "PBEsol": 0}}, "VASP's_error_in_b_in_HSE06_percent": 1}}, "¹⁷O": {"I": "5/2", "γ/2π_MHz/T": -5.774, "Q_barn": -0.0256, "natural_abundance_percent": 0.038, "tests_on_radicals": {"with s-like spin": {"all_electron_a_in_HSE06_MHz": -275, "VASP's_error_percent": {"HSE06": 3, "r²SCAN": 15, "PBEsol": 6}}, "with pure p spin": {"all_electron_a_in_HSE06_MHz": -58.8, "VASP's_error_percent": {"HSE06": 5, "r²SCAN": 69, "PBEsol": 19}}, "VASP's_error_in_b_in_HSE06_percent": 2}}, "⁹¹Zr": {"I": "5/2", "γ/2π_MHz/T": -3.975, "Q_barn": -0.176, "natural_abundance_percent": 11.22, "tests_on_radicals": {"with pure d spin": {"all_electron_a_in_HSE06_MHz": 241, "VASP's_error_percent": {"HSE06": 16, "r²SCAN": 58}}, "with s-like spin": {"all_electron_a_in_HSE06_MHz": -255, "VASP's_error_percent": {"HSE06": -12, "r²SCAN": -9, "PBEsol": -10}}, "VASP's_error_in_b_in_HSE06_percent": 0}}}, "about_the_shells": "No symmetry was imposed on the runs. The approximate point group has those of the crystal's operations that keep the nearby atoms within 0.07 Å (0.2 Å in a flexible network, if its bonds match), and the main spins and their couplings within 15%, in HSE06 or on a mesh if one was run. Spins and tensors are averaged over it, since the supercell and its k-point often have less symmetry than the defect. Where they split like nuclei by more than that, the group found is too low. A shell is the nuclei of one element that lie about as far from the defect's middle and whose principal values match within about 5% of the largest, by symmetry or by chance. Its values are their mean, and its place, neighbours and axis are those of one of them. Only the defect's own atoms, those with the most spin and the most strongly coupled are given, and none that lies nearly as close to the defect's image in the next cell. The values are for one frozen structure, whose spin can be gathered on fewer atoms than ESR finds. A real centre that hops or tunnels between like distortions shows their average, and one on another of the host's sites may differ.", "approximate_point_group": "C1", "shells": [{"nucleus": "¹⁴N", "count": 1, "role": "the defect's own and the one with the most spin in HSE06", "place_Å": "-0.60 -0.70 -0.76", "neighbours": "1 O at 1.37 Å, 2 Zr at 2.24 to 2.26 Å and 1 Mg at 2.39 Å", "spin_on_each_atom": {"HSE06": 0.707, "DD-PBE0": 0.697, "r²SCAN": 0.693, "PBEsol": 0.629}, "spin_in_its_sphere_in_HSE06": {"s": 0.019, "p": 0.471}, "isotropic_a_MHz": {"HSE06": 29.4, "DD-PBE0": 27.1, "r²SCAN": 50.9, "PBEsol": 18.5}, "core's_part_of_a_in_HSE06_MHz": -36.3, "axial_b_MHz": {"HSE06": 36.2, "DD-PBE0": 35.8, "r²SCAN": 36.4, "PBEsol": 31.7}, "principal_values_in_HSE06_MHz": [102, -8.25, -5.34], "axis_of_b_in_HSE06": "0.62 0.73 0.28", "quadrupole_coupling_eQVzz/h_MHz": {"HSE06": -6.49, "DD-PBE0": -6.45, "r²SCAN": -6.49, "PBEsol": -6.01}, "η_in_HSE06": 0.46}, {"nucleus": "²⁵Mg", "count": 1, "role": "the defect's own", "place_Å": "0.60 0.70 0.76", "from_the_nearest_atom_with_the_most_spin_Å": 2.39, "neighbours": "6 O at 2.01 to 2.30 Å and 1 N at 2.39 Å", "spin_on_each_atom": {"HSE06": 0.011, "DD-PBE0": 0.012, "r²SCAN": 0.011, "PBEsol": 0.015}, "spin_in_its_sphere_in_HSE06": {"s": -0.001, "d": 0.002}, "isotropic_a_MHz": {"HSE06": 2.9, "DD-PBE0": 2.71, "r²SCAN": 2.42, "PBEsol": 1.26}, "axial_b_MHz": {"HSE06": -0.28, "DD-PBE0": -0.27, "r²SCAN": -0.25, "PBEsol": -0.24}, "principal_values_in_HSE06_MHz": [3.43, 2.93, 2.35], "quadrupole_coupling_eQVzz/h_MHz": {"HSE06": 5.45, "DD-PBE0": 5.39, "r²SCAN": 5.32, "PBEsol": 4.95}, "η_in_HSE06": 0.51}, {"nucleus": "¹⁷O", "count": 1, "place_Å": "-0.66 -1.04 0.56", "from_the_nearest_atom_with_the_most_spin_Å": 1.37, "neighbours": "1 N at 1.37 Å, 1 Mg at 2.16 Å and 1 Zr at 2.22 Å", "spin_on_each_atom": {"HSE06": 0.184, "DD-PBE0": 0.187, "r²SCAN": 0.184, "PBEsol": 0.2}, "spin_in_its_sphere_in_HSE06": {"s": 0.003, "p": 0.145}, "isotropic_a_MHz": {"HSE06": -18.8, "DD-PBE0": -16.9, "r²SCAN": -31.4, "PBEsol": -7.88}, "core's_part_of_a_in_HSE06_MHz": 26.4, "axial_b_MHz": {"HSE06": -33.6, "DD-PBE0": -33.8, "r²SCAN": -32.7, "PBEsol": -33.9}, "principal_values_in_HSE06_MHz": [-85.9, 16.6, 12.9], "axis_of_b_in_HSE06": "0.54 0.79 0.30", "quadrupole_coupling_eQVzz/h_MHz": {"HSE06": -12.2, "DD-PBE0": -12.1, "r²SCAN": -12.1, "PBEsol": -11.2}, "η_in_HSE06": 0.8}, {"nucleus": "¹⁷O", "count": 1, "place_Å": "-0.74 -2.91 -2.25", "from_the_nearest_atom_with_the_most_spin_Å": 2.67, "neighbours": "3 Zr at 2.03 to 2.14 Å", "spin_on_each_atom": {"HSE06": 0.033, "DD-PBE0": 0.034, "r²SCAN": 0.037, "PBEsol": 0.045}, "spin_in_its_sphere_in_HSE06": {"s": 0.002, "p": 0.027}, "isotropic_a_MHz": {"HSE06": -12.2, "DD-PBE0": -11.9, "r²SCAN": -14.3, "PBEsol": -10.8}, "core's_part_of_a_in_HSE06_MHz": 4.43, "axial_b_MHz": {"HSE06": -5.58, "DD-PBE0": -5.72, "r²SCAN": -6.34, "PBEsol": -6.97}, "principal_values_in_HSE06_MHz": [-23.3, -6.62, -6.53], "axis_of_b_in_HSE06": "-0.21 0.79 0.58", "quadrupole_coupling_eQVzz/h_MHz": {"HSE06": -0.59, "DD-PBE0": -0.55, "r²SCAN": -0.46, "PBEsol": -0.47}, "η_in_HSE06": 0.7}, {"nucleus": "⁹¹Zr", "count": 1, "place_Å": "-2.49 -2.20 1.06", "from_the_nearest_atom_with_the_most_spin_Å": 3.02, "neighbours": "7 O at 2.06 to 2.28 Å", "spin_on_each_atom": {"HSE06": 0.008, "DD-PBE0": 0.009, "r²SCAN": 0.009, "PBEsol": 0.01}, "spin_in_its_sphere_in_HSE06": {"s": 0.003, "p": 0.001, "d": 0.005}, "isotropic_a_MHz": {"HSE06": -14.5, "DD-PBE0": -15.1, "r²SCAN": -13.9, "PBEsol": -15.1}, "axial_b_MHz": {"HSE06": -2.67, "DD-PBE0": -2.74, "r²SCAN": -2.62, "PBEsol": -3.13}, "principal_values_in_HSE06_MHz": [-19.9, -12.0, -11.7], "axis_of_b_in_HSE06": "0.85 0.50 -0.18", "quadrupole_coupling_eQVzz/h_MHz": {"HSE06": 34.4, "DD-PBE0": 34.3, "r²SCAN": 33.7, "PBEsol": 34.0}, "η_in_HSE06": 0.43}, {"nucleus": "⁹¹Zr", "count": 1, "place_Å": "1.00 -1.78 -1.89", "from_the_nearest_atom_with_the_most_spin_Å": 2.24, "neighbours": "6 O at 2.11 to 2.22 Å and 1 N at 2.24 Å", "spin_on_each_atom": {"HSE06": -0.007, "DD-PBE0": -0.007, "r²SCAN": -0.009, "PBEsol": -0.003}, "spin_in_its_sphere_in_HSE06": {"s": -0.003, "p": -0.001, "d": -0.007}, "isotropic_a_MHz": {"HSE06": 15.1, "DD-PBE0": 14.4, "r²SCAN": 15.3, "PBEsol": 12.6}, "axial_b_MHz": {"HSE06": 0.71, "DD-PBE0": 0.68, "r²SCAN": 0.69, "PBEsol": 0.5}, "principal_values_in_HSE06_MHz": [16.5, 14.8, 13.9], "axis_of_b_in_HSE06": "-0.56 0.64 0.52", "quadrupole_coupling_eQVzz/h_MHz": {"HSE06": -22.6, "DD-PBE0": -22.5, "r²SCAN": -22.4, "PBEsol": -21.2}, "η_in_HSE06": 0.79}, {"nucleus": "⁹¹Zr", "count": 1, "place_Å": "-2.04 0.92 -1.42", "from_the_nearest_atom_with_the_most_spin_Å": 2.26, "neighbours": "6 O at 2.05 to 2.31 Å and 1 N at 2.26 Å", "spin_on_each_atom": {"HSE06": -0.004, "DD-PBE0": -0.003, "r²SCAN": -0.005, "PBEsol": 0.001}, "spin_in_its_sphere_in_HSE06": {"s": -0.002, "p": -0.001, "d": -0.005}, "isotropic_a_MHz": {"HSE06": 14.6, "DD-PBE0": 13.7, "r²SCAN": 14.5, "PBEsol": 11.4}, "axial_b_MHz": {"HSE06": 0.66, "DD-PBE0": 0.62, "r²SCAN": 0.65, "PBEsol": 0.44}, "principal_values_in_HSE06_MHz": [16.0, 14.4, 13.6], "axis_of_b_in_HSE06": "-0.65 0.72 -0.25", "quadrupole_coupling_eQVzz/h_MHz": {"HSE06": -30.0, "DD-PBE0": -30.0, "r²SCAN": -29.8, "PBEsol": -29.7}, "η_in_HSE06": 0.58}, {"nucleus": "¹⁷O", "count": 1, "place_Å": "2.04 -0.67 -0.34", "from_the_nearest_atom_with_the_most_spin_Å": 2.68, "neighbours": "3 Zr at 2.15 to 2.22 Å and 1 Mg at 2.28 Å", "spin_on_each_atom": {"HSE06": 0.019, "DD-PBE0": 0.019, "r²SCAN": 0.021, "PBEsol": 0.023}, "spin_in_its_sphere_in_HSE06": {"s": 0.001, "p": 0.015}, "isotropic_a_MHz": {"HSE06": -7.0, "DD-PBE0": -6.86, "r²SCAN": -8.2, "PBEsol": -6.5}, "core's_part_of_a_in_HSE06_MHz": 2.52, "axial_b_MHz": {"HSE06": -3.34, "DD-PBE0": -3.39, "r²SCAN": -3.73, "PBEsol": -3.71}, "principal_values_in_HSE06_MHz": [-13.7, -3.73, -3.59], "axis_of_b_in_HSE06": "0.91 -0.26 0.32", "quadrupole_coupling_eQVzz/h_MHz": {"HSE06": 0.87, "DD-PBE0": 0.85, "r²SCAN": 0.8, "PBEsol": 0.76}, "η_in_HSE06": 0.98}], "agreement_between_methods": {"about": "Each is against HSE06. The overlap is 1 − Σ|s − s′|/Σ(|s| + |s′|) over all atoms, and is 1 where their spins are the same. The counts and the mean are over the shells above that have a principal value of 5 MHz or more in HSE06, and the mean is of the changes' sizes, in the principal value whose axis lies nearest to that of HSE06's largest. DD-PBE0 has nearly HSE06's share of exact exchange in this host, so their agreement is little test.", "DD-PBE0": {"overlap_of_the_atoms'_spins": 0.99, "shells_with_the_same_sign_of_a": "7 of 7", "same_strongest_shell": true, "mean_change_in_the_largest_principal_value_percent": 3}, "r²SCAN": {"overlap_of_the_atoms'_spins": 0.98, "shells_with_the_same_sign_of_a": "7 of 7", "same_strongest_shell": true, "mean_change_in_the_largest_principal_value_percent": 10}, "PBEsol": {"overlap_of_the_atoms'_spins": 0.92, "shells_with_the_same_sign_of_a": "7 of 7", "same_strongest_shell": true, "mean_change_in_the_largest_principal_value_percent": 12}}, "host_crystal": {"space_group": "P2_1/c", "primitive_cell_Å": ["5.1534 0.0000 -0.0098", "0.0000 5.2249 0.0000", "-0.8617 0.0000 5.2606"], "supercell_matrix": [[-1, -2, -1], [1, -2, 1], [-2, 1, 1]], "nearest_image_Å": 12.5}, "run_times": ["a rough start in PBEsol or PBEsol+U, an HSE06 relaxation, and the couplings in HSE06 and then in the three other methods, in VASP (144 atoms): 11,419 s on 16 vCPUs (AMD EPYC)."]}